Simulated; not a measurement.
{"conductor": "Ru (hcp)", "grain_boundary": "asymmetric 70° boundary (10 -6 -4 1)/(8 -6 -2 -9)", "guest": "N", "series": ["One N atom in each repeat of the asymmetric 70° boundary (10 -6 -4 1)/(8 -6 -2 -9) of Ru (hcp)"], "method_of_the_energies": "Plane-wave PAW DFT in our DFT code, at 0 K, without vibrations or spin–orbit coupling. The periodic cell has 238 atoms, and two boundaries about 16 Å apart, which an inversion makes alike. r²SCAN relaxed its atoms (to 0.015 eV/Å, on a coarser mesh, and without the program's test for saddles) and its third vector. The energies are single points on a mesh of 20 k-points in the whole zone, in a single layer along the normal, with a Gaussian smearing of 0.15 eV extrapolated to none, and with the search for lower electronic states on. Those in PBEsol and RPBE are on r²SCAN's structures, scaled evenly to each method's own bulk volume. The plane waves fade out smoothly around 540 eV in r²SCAN, 510 eV in PBEsol and 510 eV in RPBE. The segregation energy is the cost of moving the guest to the boundary from the perfect crystal, so a negative one favours the boundary. In the perfect crystal the guest has the lowest of 3 forms that r²SCAN relaxed, in holes that a learned potential proposed or in an atom's place. That cell is fixed, and has 144 sites and 66 k-points. Any of the host's atoms that are gained or lost count at the bulk's energy. The clean boundary has the same cutoffs and k-points.", "method_of_the_resistance": "Landauer transmission at zero bias between two semi-infinite perfect crystals, from plane-wave PAW DFT in our DFT code, in r²SCAN, PBEsol and LAK (the meta-GGA of Lebeda, Aschebrock and Kümmel), all on one structure. The junction's potential comes from a slab of 344 atoms, with about 15 Å or more of each crystal, k-points that span 38 Å or more, a Gaussian smearing of 0.1 eV and no search for lower electronic states. Each crystal's potential comes from a bulk run of its own. The plane waves fade out smoothly around 540 eV in r²SCAN, 510 eV in PBEsol and 570 eV in LAK. The conductance per area, G, is averaged over the electrons' energies at 300 K, with the atoms at rest, and is summed over 52 inequivalent k-points in r²SCAN, on a fixed mesh of 10×10. With G₁ and G₂ the perfect crystals' ballistic conductances, the specific resistance is 1/G − (1/G₁ + 1/G₂)/2, a formula that takes the arriving electrons' directions to be randomised. 1 fΩ m² is 10⁻¹⁵ Ω m². The junction is one boundary of the periodic cell, cut midway to the next on each side, and not relaxed again. The program's second, refined self-consistent run was left out.", "structure_found_by": "The clean boundary is the lowest that r²SCAN relaxed after a search on learned potentials. The learned potential PET-MAD relaxed one N atom in each of 152 of the boundary's holes, which gave 130 unlike sites that lie within 4 Å of its plane and beside a disturbed atom. This series takes that potential's three lowest, and others spread evenly over its ranks. This one was number 1 from the lowest, and r²SCAN relaxed it, with no annealing. The guests repeat with the cell.", "tests": "For three lone O and C atoms at such boundaries in Ru and Cu, finer meshes at the boundary changed the segregation energy by at most 0.025 eV (2.5%). A finer sum over k-points, with 15 Å of each crystal in place of 11, changed the added resistance by at most 3% of itself. Thicker grains weren't tested with a guest. Without one, grains about 1.7 times as thick changed the resistance by 7% in MoSi2, by 4% in Cu and by under 2% in seven other conductors. On 15 ordered grain boundaries in 11 conductors, 25 Å of each crystal in the slab changed the resistance by at most 0.5%. As a second code, SIESTA with TBtrans repeated 21 of our smaller general boundaries and faults in PBEsol, on the same structures and by the same formula. Of those, 9 had guests, and all were drawn at random. Our DFT code's whole resistance differed from SIESTA's by a median 0.9%, and by at most 19%.", "lab_check": "We found no usable measurement of what a known amount of an impurity adds to a boundary's resistance. On elemental metals' clean boundaries this method missed its lab check, as in earlier studies, since real polycrystals resisted up to several times as much. These energies haven't been compared with measurements.", "geometry": {"chosen": "At random, from the boundaries with unlike planes on the two sides that fit a small periodic cell, are turned by over 15° and lie over 10° from a symmetric one. It stands for a general boundary, but isn't a draw from a real film's.", "lower grain": {"plane": "(10 -6 -4 1)", "along_x": "[0 -1 1 -2]"}, "upper grain": {"plane": "(8 -6 -2 -9)", "along_x": "[-2 -5 7 0]"}, "disorientation_deg": 70, "that_smallest_equivalent_rotation's_axis_from_the_boundary's_normal_deg": 36, "largest_strain_of_either_grain_in_the_plane_percent": 0.14, "r²SCAN_lattice_constants_A": [2.704, 2.704, 4.262]}, "guests_per_nm2": 0.99, "segregation_energy_eV": {"r²SCAN": -2.23, "PBEsol": -2.2, "RPBE": -2.08}, "resistance": {"r²SCAN": {"specific_resistance_fOhm_m2": 0.733, "conductance_per_fOhm_m2": 0.7317, "perfect_crystal's_ballistic_conductance_per_fOhm_m2": {"lower grain": 1.48, "upper grain": 1.69}, "percent_of_channels_reflected": {"lower grain": 50.7, "upper grain": 56.6}, "percent_that_must_reflect_for_want_of_a_channel_at_the_same_wavevector_of_this_cell": {"lower grain": 0.0, "upper grain": 12.0}, "change_in_the_resistance_on_every_other_k_point_percent": 0.6}, "PBEsol": {"specific_resistance_fOhm_m2": 0.734, "conductance_per_fOhm_m2": 0.7295, "perfect_crystal's_ballistic_conductance_per_fOhm_m2": {"lower grain": 1.48, "upper grain": 1.68}, "percent_of_channels_reflected": {"lower grain": 50.6, "upper grain": 56.5}, "percent_that_must_reflect_for_want_of_a_channel_at_the_same_wavevector_of_this_cell": {"lower grain": 0.0, "upper grain": 13.0}, "change_in_the_resistance_on_every_other_k_point_percent": 0.3}, "LAK": {"specific_resistance_fOhm_m2": 0.74, "conductance_per_fOhm_m2": 0.7285, "perfect_crystal's_ballistic_conductance_per_fOhm_m2": {"lower grain": 1.48, "upper grain": 1.69}, "percent_of_channels_reflected": {"lower grain": 50.9, "upper grain": 56.8}, "percent_that_must_reflect_for_want_of_a_channel_at_the_same_wavevector_of_this_cell": {"lower grain": 0.0, "upper grain": 12.0}, "change_in_the_resistance_on_every_other_k_point_percent": 0.5}}, "its_range_across_methods_as_percent_of_their_mean": 0.9, "resistivity_that_one_such_boundary_across_a_line_every_10_nm_would_add_uOhm_cm": {"r²SCAN": 7.33, "PBEsol": 7.34, "LAK": 7.4}, "the_clean_boundary": {"r²SCAN_energy_J_m2": 2.21, "specific_resistance_fOhm_m2": {"r²SCAN": 0.76, "PBEsol": 0.763, "LAK": 0.765}}, "added_resistance": {"fOhm_m2": {"r²SCAN": -0.027, "PBEsol": -0.028, "LAK": -0.025}, "as_percent_of_the_clean": {"r²SCAN": -3.5, "PBEsol": -3.7, "LAK": -3.3}, "agreement": "Every method has the resistance fall.", "fOhm_m2_on_every_other_k_point": {"r²SCAN": -0.025, "PBEsol": -0.027, "LAK": -0.024}}, "the_boundary": {"about": "In r²SCAN, against the perfect crystal with as many atoms. An atom is disturbed if its dozen or so nearest neighbours lie, as a root mean square, over 0.26 Å from their places on either side. Those counts, the distances and the holes are of the host's atoms alone. A guest's neighbours reach to 1.25 times its shortest bond to another element, allowing for the atoms' sizes.", "guests": [{"height_over_the_boundary's_plane_A": -0.4, "neighbours_A": [["Ru", 1.94], ["Ru", 1.94], ["Ru", 1.95], ["Ru", 1.97]], "Voronoi_volume_A3": 10.3, "Bader_charge_e": -1.02}], "the_guest_in_the_bulk": {"sort": "an added atom", "neighbours_A": [["Ru", 2.01], ["Ru", 2.01], ["Ru", 2.01], ["Ru", 2.01], ["Ru", 2.01], ["Ru", 2.01]], "Voronoi_volume_A3": 8.1, "Bader_charge_e": -1.13}, "farthest_that_a_host_atom_moved_A": 0.25, "with_the_guests": {"repeat's_area_A2": 100.7, "excess_volume_A3_per_A2": 0.34, "disturbed_atoms_per_nm2": 37.7, "thickness_of_their_layer_A": 6.9, "change_in_pairs_within_3.24_A_per_nm2": {"Ru–Ru": -17.9}, "shortest_distances_A": {"Ru–Ru": {"here": 2.4, "in_the_bulk": 2.64}}, "roomiest_hole's_distance_to_its_atoms_A": {"here": 2.14, "in_the_bulk": 1.89}}, "clean": {"repeat's_area_A2": 100.7, "excess_volume_A3_per_A2": 0.29, "disturbed_atoms_per_nm2": 38.7, "thickness_of_their_layer_A": 6.9, "change_in_pairs_within_3.24_A_per_nm2": {"Ru–Ru": -16.9}, "shortest_distances_A": {"Ru–Ru": {"here": 2.39, "in_the_bulk": 2.64}}, "roomiest_hole's_distance_to_its_atoms_A": {"here": 2.11, "in_the_bulk": 1.89}}}, "structure": {"repeat_in_the_plane_A": [[9.7382, 0.0, 0.0], [4.1066, 10.3436, 0.0]], "lower_crystal": {"fills_the_heights_below_A": -0.134, "vectors_A": [[-9.7382, 0.0, 0.0], [-4.1066, -10.3436, 0.0], [-3.7427, -2.0334, 0.2681]], "atoms_A": [["Ru", 5.054, 1.687, -1.586], ["Ru", 3.558, 0.169, -0.022]]}, "atoms_between_A": [["Ru", 3.566, 0.166, -0.027], ["Ru", 10.279, 10.177, 0.027], ["Ru", 3.912, 8.487, 0.289], ["Ru", 6.548, 8.136, 0.315], ["Ru", 9.913, 6.446, 0.528], ["Ru", 2.799, 6.115, 0.568], ["Ru", 6.175, 4.416, 0.784], ["Ru", 8.798, 4.067, 0.797], ["Ru", 2.445, 2.375, 1.023], ["Ru", 5.059, 2.041, 1.081], ["Ru", 8.417, 0.349, 1.312], ["Ru", 1.319, 0.007, 1.351], ["Ru", 8.789, 8.667, 1.615], ["Ru", 11.407, 8.322, 1.668], ["Ru", 5.031, 6.63, 1.89], ["Ru", 7.661, 6.28, 1.916], ["Ru", 11.057, 4.587, 2.091], ["Ru", 3.931, 4.25, 2.145], ["Ru", 9.936, 2.199, 2.387], ["Ru", 7.303, 2.544, 2.403], ["Ru", 3.552, 0.508, 2.673], ["Ru", 6.167, 0.191, 2.713], ["Ru", 3.91, 8.854, 2.926], ["Ru", 6.509, 8.495, 2.987], ["Ru", 9.943, 6.797, 3.226], ["Ru", 2.797, 6.495, 3.274], ["Ru", 8.818, 4.411, 3.423], ["Ru", 6.172, 4.757, 3.485], ["Ru", 2.445, 2.693, 3.715], ["Ru", 5.054, 2.393, 3.748], ["Ru", 8.401, 0.702, 3.951], ["Ru", 1.338, 0.332, 4.021], ["Ru", 8.85, 8.996, 4.226], ["Ru", 11.43, 8.713, 4.397], ["Ru", 7.621, 6.621, 4.499], ["Ru", 5.02, 7.056, 4.627], ["Ru", 11.027, 4.876, 4.757], ["Ru", 3.938, 4.634, 4.764], ["Ru", 9.957, 2.533, 4.987], ["Ru", 7.284, 2.894, 5.069], ["Ru", 3.558, 0.872, 5.355], ["Ru", 6.158, 0.537, 5.494], ["Ru", 6.771, 8.788, 5.845], ["Ru", 9.834, 7.138, 5.902], ["Ru", 8.76, 4.785, 5.955], ["Ru", 12.33, 6.806, 5.983], ["Ru", 6.148, 5.28, 6.241], ["Ru", 5.012, 2.88, 6.28], ["Ru", 8.58, 0.299, 6.482], ["Ru", 2.346, 2.945, 6.505], ["Ru", 1.325, 0.45, 6.622], ["N", 8.484, 8.34, 6.644], ["Ru", 4.312, 8.514, 6.728], ["Ru", 3.679, 5.033, 7.196], ["Ru", 11.33, 8.785, 7.377], ["Ru", 9.516, 2.557, 7.392], ["Ru", 10.765, 5.019, 7.463], ["Ru", 6.966, 2.028, 7.725], ["Ru", 7.693, 6.989, 7.839], ["Ru", 8.837, 9.479, 8.175], ["Ru", 7.969, 4.44, 8.193], ["Ru", 4.234, 1.682, 8.255], ["Ru", 5.131, 6.682, 8.496], ["Ru", 5.488, 4.044, 8.617], ["Ru", 6.123, 9.104, 8.629], ["Ru", 1.654, 1.452, 8.836], ["Ru", 12.148, 6.417, 9.03], ["Ru", 2.757, 3.733, 9.113], ["Ru", 3.559, 8.723, 9.28], ["Ru", 8.791, 1.017, 9.291], ["Ru", 9.52, 6.004, 9.566], ["Ru", 9.943, 3.395, 9.718], ["Ru", 6.179, 0.642, 9.804], ["Ru", 10.646, 8.414, 9.822], ["Ru", 6.887, 5.635, 10.157], ["Ru", 7.298, 2.959, 10.209], ["Ru", 8.029, 8.012, 10.342], ["Ru", 3.531, 0.242, 10.367], ["Ru", 4.292, 5.286, 10.617], ["Ru", 4.663, 2.604, 10.7], ["Ru", 5.039, 10.242, 10.856], ["Ru", 5.413, 7.662, 10.918], ["Ru", 11.433, 4.925, 11.19], ["Ru", 2.064, 2.275, 11.29], ["Ru", 12.142, 9.865, 11.423], ["Ru", 12.535, 7.287, 11.471], ["Ru", 8.794, 4.544, 11.725], ["Ru", 9.172, 1.89, 11.775], ["Ru", 9.515, 9.508, 11.961], ["Ru", 9.911, 6.915, 12.004], ["Ru", 6.168, 4.158, 12.263], ["Ru", 6.536, 1.518, 12.295], ["Ru", 6.911, 9.144, 12.493], ["Ru", 7.291, 6.546, 12.556], ["Ru", 3.555, 3.793, 12.792], ["Ru", 3.927, 1.164, 12.834], ["Ru", 4.287, 8.785, 13.045], ["Ru", 4.669, 6.176, 13.08], ["Ru", 10.658, 3.428, 13.328], ["Ru", 1.298, 0.801, 13.366], ["Ru", 11.406, 8.414, 13.577], ["Ru", 11.784, 5.804, 13.629], ["Ru", 8.037, 3.048, 13.853], ["Ru", 8.42, 0.429, 13.9], ["Ru", 8.787, 8.046, 14.117], ["Ru", 9.161, 5.439, 14.165], ["Ru", 5.418, 2.685, 14.395], ["Ru", 5.797, 0.063, 14.434], ["Ru", 6.16, 7.679, 14.654], ["Ru", 6.537, 5.066, 14.703], ["Ru", 2.799, 2.32, 14.928], ["Ru", 7.281, 10.036, 14.968], ["Ru", 3.543, 7.307, 15.186], ["Ru", 3.921, 4.694, 15.236], ["Ru", 9.913, 1.949, 15.464], ["Ru", 4.66, 9.679, 15.506], ["Ru", 10.657, 6.94, 15.727], ["Ru", 11.034, 4.327, 15.77], ["Ru", 7.293, 1.581, 16.002], ["Ru", 11.777, 9.307, 16.044]], "upper_crystal": {"fills_the_heights_above_A": 16.152, "vectors_A": [[-9.7382, 0.0, 0.0], [-4.1066, -10.3436, 0.0], [0.7426, 4.988, 0.2679]], "atoms_A": [["Ru", 8.035, 6.57, 16.264], ["Ru", 8.413, 3.954, 16.308]]}}, "run_times": ["relaxations of the guest in the boundary's holes, on the learned potential PET-MAD (238 atoms): 733 s on 32 vCPUs (AMD EPYC).", "r²SCAN relaxation of the boundary with its guest, in our DFT code (238 atoms): 407 s on 32 vCPUs (Intel Xeon).", "r²SCAN single points of the grains' perfect crystals, in our DFT code, 2 runs (2 atoms): 10 to 12 s each on one H200.", "r²SCAN relaxation of the clean boundary, in our DFT code (236 atoms): 16 s on one H200.", "relaxations of the guest in the perfect crystal's holes, on the learned potential PET-MAD (145 atoms): 69 s on 32 vCPUs (AMD EPYC).", "r²SCAN relaxation of the guest in the perfect crystal, in our DFT code, 3 runs (144 to 145 atoms): 16 to 20 s each on one H200.", "r²SCAN single point of the perfect supercell, in our DFT code (144 atoms): 56 s on 16 vCPUs (AMD EPYC).", "r²SCAN single point of the guest in the perfect crystal, in our DFT code (145 atoms): 98 s on one H200.", "r²SCAN single point of the perfect supercell, in our DFT code (144 atoms): 72 s on one H200.", "PBEsol relaxation of the bulk, in our DFT code (2 atoms): 8 s on 16 vCPUs (AMD EPYC).", "PBEsol single point of the guest in the perfect crystal, in our DFT code (145 atoms): 56 s on one H200.", "PBEsol single point of the perfect supercell, in our DFT code (144 atoms): 40 s on one H200.", "RPBE relaxation of the bulk, in our DFT code (2 atoms): 9 s on 16 vCPUs (AMD EPYC).", "RPBE single point of the guest in the perfect crystal, in our DFT code (145 atoms): 58 s on one H200.", "RPBE single point of the perfect supercell, in our DFT code (144 atoms): 44 s on one H200.", "r²SCAN single point of the bicrystal with its guests, in our DFT code (238 atoms): 104 s on one H100.", "PBEsol single point of the bicrystal with its guests, in our DFT code (238 atoms): 51 s on one H100.", "PBEsol single points of the grains' perfect crystals, in our DFT code (2 atoms): 13 s on one H200.", "RPBE single point of the bicrystal with its guests, in our DFT code (238 atoms): 63 s on one H100.", "RPBE single points of the grains' perfect crystals, in our DFT code (2 atoms): 9 s on one H200.", "r²SCAN single point of the bicrystal, in our DFT code (236 atoms): 90 s on one H200.", "PBEsol single point of the bicrystal, in our DFT code (236 atoms): 50 s on one H200.", "RPBE single point of the bicrystal, in our DFT code (236 atoms): 46 s on one H200.", "r²SCAN transmission in our DFT code (344 atoms): 332 s on one H100.", "PBEsol transmission in our DFT code (344 atoms): 323 s on one H100.", "LAK transmission in our DFT code (344 atoms): 370 s on one H100.", "r²SCAN transmission in our DFT code (343 atoms): 297 s on one H200.", "PBEsol transmission in our DFT code (343 atoms): 279 s on one H200.", "LAK transmission in our DFT code (343 atoms): 324 s on one H200.", "r²SCAN relaxation of the boundary with its guests taken out again, in our DFT code (236 atoms): 287 s on 32 vCPUs (AMD EPYC)."]}